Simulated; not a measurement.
{"title": "Ge(OH)₂ leaving (*Si)GeH(OH)₂, on Si(111), with one H on each top Si atom", "sort": "elimination of a divalent product", "process": "chemical etching, by neutral molecules or atoms in a vacuum, with no ions, light or solvent", "equation": "(*Si)GeH(OH)₂ → *SiH + Ge(OH)₂(g)", "notation": "A star marks an atom that is bound to the rest of the solid, a dot a dangling bond, and (g) one molecule or atom in the gas.", "surface": "Si(111), with one H on each top Si atom. In place of one H, a further Ge atom with H, OH and OH was bound to the surface.", "series": [{"series": "A surface atom hands back one end group and leaves with two (the surface: Si(111), with one H on each top Si atom; the site: 1; the atom's end groups: H(OH)₂; the atom's bonds to the solid: 1; the added atom: Ge)", "what_changes": "the group that moves", "here": "H"}, {"series": "A surface atom hands back one end group and leaves with two (the surface: Si(111), with one H on each top Si atom; the site: 1; the atom's bonds to the solid: 1; the added atom: Ge; the group that moves: H)", "what_changes": "the atom's end groups", "here": "H(OH)₂"}], "method": {"slab": "The slab was cut from the bulk crystal, with 3 bilayers and an H-capped back. The lowest bilayer and its H are held. For this record DFT relaxed all but the 27 held atoms of the slab's 77 (GeSi₅₄H₂₀O₂), in a periodic cell of 11.53 by 11.53 Å at 120° (1.15 nm²) that is 25 Å high.", "dft": "Plane-wave PAW DFT, with a cutoff of 540 eV (around which the plane waves fade out), a 2×2 mesh of k-points shifted from Γ by 0.5 and 0.5 of a step, Gaussian smearing of 0.01 eV and a dipole correction. Each gas is one molecule in a box, at the same cutoff. Structures were converged on r²SCAN+rVV10's own forces, to 0.03 eV/Å unless a doubt says otherwise, by our optimiser, in which a learned potential only chooses the next point. Each energy is then a single point with a search for lower electronic states, magnetic ones included. The values in HSE06-D3(BJ), rev-vdW-DF2, RPBE and ωB97M-V are such single points on r²SCAN+rVV10's structures, and not those methods' own minima or saddles. RPBE has no dispersion term, so can put a state that dispersion binds, as it does a large adsorbed molecule, far too high.", "search": "Paths were searched with the potential PET-MAD (PET-MAD-S 1.6, learned from r²SCAN without spin), with D3(BJ) added. From 1 choice of reacting atoms it relaxed 112 poses with the bonds half made, tried to climb from 19 of them to saddles, and drove the bonds from 10 other starts, and found 19 paths, repeats included. 5 of the lowest paths were then tried in DFT. The record gives the lowest, preferring those without side reactions. Each saddle has a negative curvature in DFT, and was followed down on both sides. A lower path, or another reaction altogether, may exist. Beside those counts, a second search from 34 new starts, with another learned potential, offered DFT one further path. The lowest product was also sought by a second search, from new starts.", "clusters": "A value “on a cluster” is the slab's in ωB97M-V, plus the named method's less ωB97M-V's on H12GeO2Si4, which is cut from each structure around the reacting atoms, with H on its 9 cut bonds. A gas is its own cluster. Those runs are the DFT code's, all-electron and scalar-relativistic, with the functionals in x2c-TZVPPall with added diffuse functions, and with no counterpoise correction. CCSD(T) is on restricted Hartree–Fock orbitals, with a frozen core and frozen natural orbitals, in x2c-TZVPPall, and MP2 adds the step to x2c-QZVPPall with diffuse functions, without extrapolating. Whatever the cluster leaves out, such as most of a molecule's binding by dispersion, stays the hybrid's. As a test of the cut, the change from r²SCAN+rVV10 to ωB97M-V in the barrier differs by 0.05 eV between cluster and slab, or 3% of that value.", "zero_point_terms": "They are harmonic, from the vibrations of 10 atoms at and around the reacting bonds, with all the others held.", "warnings": "The optimiser's points go through the program's interface for dynamics, which can warn of a trajectory's energy whenever the search jumps to an unrelated structure. A real change of electronic state at a given structure shows against its single point, and is then listed as a doubt."}, "known_errors": ["Against seven measured activation energies of eliminations from silanes, halodisilanes and germanes in the gas, r²SCAN+rVV10 with zero-point terms was off by 0.18 eV on average (8%), and missed our mark on the changes between like reactions (0.28 eV off, or about 100% of their mean size). On those molecules ωB97M-V (7%) and CCSD(T) (5%) met our marks. Taking SiF₂, SiCl₂, GeCl₂ or GeBr₂ out of a whole dimer on a perfect (100) terrace needed about twice the energy that their measured desorption temperatures imply (2.1 eV or 93% more, for an assumed prefactor of 10¹⁴ per second), which missed our mark, so a real face probably loses them by another route.", "In a random 44 steps with a whole barrier, a harder search from another seed moved that by a mean 0.04 eV (3%), and lowered no highest saddle by over 0.05 eV, but in two it found only a barrier 0.3 or 0.5 eV (5 or 48%) higher. Of eight with a partial or stray path, it lowered one by 1.05 eV (75% of those barriers' mean). Of 11 with no barrier, it gave a saddle in one. ", "Energies are electronic ones, extrapolated to no smearing, with no zero-point, thermal or entropy terms and no spin–orbit coupling. They hold for this slab and coverage, and the slab's size wasn't varied for this case."], "reacting_bonds": {"mechanism_searched": "The reacting Ge atom hands H to the Si atom below it, and leaves.", "site_and_mechanism": "directly", "bonds_to_form": ["Si46–H73"], "bonds_to_break": ["Ge72–H73", "Ge72–Si46"]}, "outcome": "One saddle was found on the path.", "values": [{"quantity": "barrier", "definition": "The energy of the saddle less that of the surface before the step. The path itself starts 0.06 eV above the latter, and no barrier between those two was calculated.", "eV": {"r²SCAN+rVV10": 1.73, "CCSD(T) on a cluster": 1.89, "HSE06-D3(BJ)": 1.79, "rev-vdW-DF2": 1.59, "RPBE": 1.59, "ωB97M-V": 1.87}, "agreement": "The slab's 4 methods with dispersion span 0.28 eV, or 16% of r²SCAN+rVV10's value.", "zero_point_term_to_add_eV": {"r²SCAN+rVV10": -0.07}}, {"quantity": "reverse barrier", "definition": "The energy of the saddle less that of the path's end.", "eV": {"r²SCAN+rVV10": 1.16, "CCSD(T) on a cluster": 1.42, "HSE06-D3(BJ)": 1.22, "rev-vdW-DF2": 1.31, "RPBE": 1.49, "ωB97M-V": 1.5}, "agreement": "The slab's 4 methods with dispersion span 0.34 eV, or 29% of r²SCAN+rVV10's value.", "zero_point_term_to_add_eV": {"r²SCAN+rVV10": -0.04}}, {"quantity": "reaction energy", "definition": "The energy of the products apart less that of the surface before the step. It's negative where the step releases energy. The surface after is the lowest of 2 relaxed forms.", "eV": {"r²SCAN+rVV10": 0.75, "CCSD(T) on a cluster": 0.68, "HSE06-D3(BJ)": 0.89, "rev-vdW-DF2": 0.46, "RPBE": -0.01, "ωB97M-V": 0.58}, "agreement": "The slab's 4 methods with dispersion agree on the sign, and span 0.43 eV, or 57% of r²SCAN+rVV10's value.", "zero_point_term_to_add_eV": {"r²SCAN+rVV10": -0.03}}, {"quantity": "reaction energy before anything leaves", "definition": "The energy of the path's end less that of the surface before the step.", "eV": {"r²SCAN+rVV10": 0.56, "CCSD(T) on a cluster": 0.47, "HSE06-D3(BJ)": 0.56, "rev-vdW-DF2": 0.28, "RPBE": 0.09, "ωB97M-V": 0.37}, "agreement": "The slab's 4 methods with dispersion agree on the sign, and span 0.28 eV, or 50% of r²SCAN+rVV10's value. RPBE, without dispersion, has the same sign as r²SCAN+rVV10.", "zero_point_term_to_add_eV": {"r²SCAN+rVV10": -0.03}}, {"quantity": "desorption energy of what leaves", "definition": "The energy of the products apart less that of the path's end. It includes the surface's relaxation afterwards, and no barrier to it was searched for.", "eV": {"r²SCAN+rVV10": 0.19, "CCSD(T) on a cluster": 0.21, "HSE06-D3(BJ)": 0.32, "rev-vdW-DF2": 0.18, "RPBE": -0.11, "ωB97M-V": 0.21}, "agreement": "The slab's 4 methods with dispersion agree on the sign, and span 0.14 eV, or 74% of r²SCAN+rVV10's value. RPBE, without dispersion, has the opposite sign to r²SCAN+rVV10.", "zero_point_term_to_add_eV": {"r²SCAN+rVV10": 0.0}}], "rate_constants": {"about": "log₁₀ of rates in s⁻¹ over one saddle at one site, by harmonic transition-state theory. Each takes its method's energies, and r²SCAN+rVV10's quantum vibrations of the atoms that the zero-point terms cover, with those under 50 cm⁻¹ raised to that. The spread is that of the methods with dispersion. It isn't the whole error, since tunnelling, other paths, anharmonic motion and the other atoms' entropy are left out. None is given where a barrier is too low for the theory, or from a molecule that the method binds by under 3kT. They haven't been checked against measurements, and aren't rates of growth or etching.", "tables": [{"of": "From the surface before the step over the saddle.", "rates": [{"celsius": 25, "log10_per_second": {"r²SCAN+rVV10": -15.5, "CCSD(T) on a cluster": -18.3, "HSE06-D3(BJ)": -16.5, "rev-vdW-DF2": -13.3, "RPBE": -13.2, "ωB97M-V": -17.9}, "spread_in_decades": 5.0}, {"celsius": 250, "log10_per_second": {"r²SCAN+rVV10": -3.3, "CCSD(T) on a cluster": -4.9, "HSE06-D3(BJ)": -3.9, "rev-vdW-DF2": -2.0, "RPBE": -2.0, "ωB97M-V": -4.7}, "spread_in_decades": 2.9}, {"celsius": 600, "log10_per_second": {"r²SCAN+rVV10": 3.2, "CCSD(T) on a cluster": 2.2, "HSE06-D3(BJ)": 2.8, "rev-vdW-DF2": 3.9, "RPBE": 4.0, "ωB97M-V": 2.4}, "spread_in_decades": 1.7}]}, {"of": "Backwards from the path's end over the saddle.", "rates": [{"celsius": 25, "log10_per_second": {"r²SCAN+rVV10": -7.2, "CCSD(T) on a cluster": -11.4, "HSE06-D3(BJ)": -8.1, "rev-vdW-DF2": -9.7, "RPBE": null, "ωB97M-V": -12.8}, "spread_in_decades": 5.6}, {"celsius": 250, "log10_per_second": {"r²SCAN+rVV10": 1.0, "CCSD(T) on a cluster": -1.4, "HSE06-D3(BJ)": 0.4, "rev-vdW-DF2": -0.4, "RPBE": null, "ωB97M-V": -2.2}, "spread_in_decades": 3.2}, {"celsius": 600, "log10_per_second": {"r²SCAN+rVV10": null, "CCSD(T) on a cluster": null, "HSE06-D3(BJ)": 5.0, "rev-vdW-DF2": null, "RPBE": null, "ωB97M-V": null}}]}]}, "notes": ["A separate search over sites and conformers found no product of this equation alone that lies more than 0.05 eV below this path's."], "states": {"about": "All of these are r²SCAN+rVV10's, unless a key names another method. An atom's number is its place in the cell, and a bonded neighbour is any atom within about 1.3 times the sum of the covalent radii, which at a saddle can be a mere contact. Energies count from the surface before the step, with any arriving gas far away. An imaginary wavenumber is from DFT's curvature along a direction that the optimiser's model gave, so its size is a lower limit. Stiff vibrations are the harmonic ones above 1300 cm⁻¹, of the atoms around the reacting bonds alone. Bader's charges are left out where their basins were doubtful, and on a slab with covalent bonds between like atoms, where their signs can mislead. Löwdin's are on another scale, and are too positive by the electrons that their orbitals miss, as their mean shows. A slab's gap and edges are those of the whole thin slab at its k-points, surface states and underside included, so they aren't the material's own. Those points omit Γ, so they can overstate even the slab's gap, and serve only to compare states. Where a molecule has no bound empty level, its LUMO is a state of its box. The dipole is the whole cell's, and is positive where its positive end is on top.", "in_order": [{"state": "the surface before the step", "is": "a minimum", "energy_eV": 0.0, "lengths_Å": {"Si46–H73": 3.41, "Ge72–H73": 1.53, "Ge72–Si46": 2.38}, "stiff_vibrations_per_cm": [2108, 3780, 3818], "bonded_neighbours_Å": {"Si46": "Si43 2.34, Si45 2.35, Si37 2.35, Ge72 2.38", "Ge72": "H73 1.53, O76 1.78, O74 1.79, Si46 2.38", "H73": "Ge72 1.53"}, "loewdin_charges_e": {"Si46": 0.0, "Ge72": 0.99, "H73": -0.06, "mean of all atoms": 0.04}, "gap_eV": {"r²SCAN+rVV10": 1.42, "HSE06-D3(BJ)": 1.85}, "band_edges_from_the_vacuum_eV": {"r²SCAN+rVV10": {"highest_filled": -5.1, "lowest_empty": -3.67}, "HSE06-D3(BJ)": {"highest_filled": -5.35, "lowest_empty": -3.5}}, "dipole_e_Å": -0.03}, {"state": "the path's start", "is": "a minimum", "energy_eV": 0.06, "lengths_Å": {"Si46–H73": 3.39, "Ge72–H73": 1.54, "Ge72–Si46": 2.38}}, {"state": "the saddle", "is": "a saddle", "energy_eV": 1.73, "lengths_Å": {"Si46–H73": 1.84, "Ge72–H73": 1.79, "Ge72–Si46": 2.38}, "angles_deg": {"Ge72–H73–Si46": 82, "Ge72–Si46–H73": 48}, "imaginary_wavenumber_per_cm": 272, "stiff_vibrations_per_cm": [1324, 3789, 3792], "bonded_neighbours_Å": {"Si46": "H73 1.84, Si37 2.34, Si45 2.35, Si43 2.39, Ge72 2.38", "Ge72": "O76 1.77, O74 1.78, H73 1.79, Si46 2.38", "H73": "Ge72 1.79, Si46 1.84"}, "loewdin_charges_e": {"Si46": 0.19, "Ge72": 0.86, "H73": -0.1, "mean of all atoms": 0.04}, "gap_eV": {"r²SCAN+rVV10": 1.42, "HSE06-D3(BJ)": 1.85}, "dipole_e_Å": -0.11}, {"state": "the path's end", "is": "a minimum", "energy_eV": 0.56, "lengths_Å": {"Si46–H73": 1.5, "Ge72–H73": 2.63, "Ge72–Si46": 3.92}, "stiff_vibrations_per_cm": [2135, 3783, 3827], "bonded_neighbours_Å": {"Si46": "H73 1.50, Si45 2.34, Si37 2.34, Si43 2.35", "Ge72": "O76 1.78, O74 1.80", "H73": "Si46 1.50"}, "loewdin_charges_e": {"Si46": 0.16, "Ge72": 0.82, "H73": -0.06, "mean of all atoms": 0.04}, "gap_eV": {"r²SCAN+rVV10": 1.42, "HSE06-D3(BJ)": 1.85}, "dipole_e_Å": -0.12}, {"state": "the surface after the step", "is": "a minimum", "lengths_Å": {"Si46–H73": 1.5}, "stiff_vibrations_per_cm": [2145], "bonded_neighbours_Å": {"Si46": "H73 1.50, Si37 2.35, Si45 2.35, Si43 2.35", "H73": "Si46 1.50"}, "loewdin_charges_e": {"Si46": 0.15, "H73": -0.05, "mean of all atoms": 0.04}, "gap_eV": {"r²SCAN+rVV10": 1.42, "HSE06-D3(BJ)": 1.85}, "band_edges_from_the_vacuum_eV": {"r²SCAN+rVV10": {"highest_filled": -5.04, "lowest_empty": -3.62}, "HSE06-D3(BJ)": {"highest_filled": -5.27, "lowest_empty": -3.43}}, "dipole_e_Å": 0.0}, {"state": "the leaving gas", "is": "a molecule of GeH₂O₂", "stiff_vibrations_per_cm": [3778, 3835], "bonded_neighbours_Å": {"Ge72": "O76 1.77, O74 1.80"}, "loewdin_charges_e": {"Ge72": 0.85, "mean of all atoms": 0.04}, "homo_lumo_gap_eV": {"r²SCAN+rVV10": 4.55, "HSE06-D3(BJ)": 5.35}}]}, "structures": {"about": "Positions in Å of the reacting groups and the atoms that hold them, with the vacuum along +z. The minima and saddles are r²SCAN+rVV10's. The slab is periodic in its plane, so two bonded atoms may be printed a cell apart.", "the path's start": "Si37 5.78 5.55 13.75; Si43 1.91 5.55 13.78; Si45 3.84 2.20 13.76; Si46 3.85 4.43 14.49; Ge72 3.90 4.48 16.87; H73 5.09 3.81 17.59; O74 3.74 6.15 17.50; H75 4.54 6.66 17.38; O76 2.38 3.71 17.38; H77 2.24 3.79 18.33", "the saddle": "Si37 5.81 5.56 13.76; Si43 1.96 5.53 13.75; Si45 3.85 2.18 13.77; Si46 3.92 4.40 14.52; Ge72 3.95 4.63 16.89; H73 5.03 3.70 15.81; O74 5.23 5.43 17.86; H75 5.46 6.29 17.50; O76 3.45 3.31 17.96; H77 4.13 3.16 18.64", "the path's end": "Si37 5.77 5.55 13.76; Si43 1.92 5.55 13.78; Si45 3.84 2.21 13.76; Si46 3.85 4.43 14.50; Ge72 2.54 5.28 18.09; H73 3.88 4.41 16.00; O74 4.20 5.87 18.50; H75 4.34 6.80 18.30; O76 2.83 3.61 18.62; H77 3.74 3.49 18.94"}, "run_times": ["relaxations with the learned potential PET-MAD and D3(BJ) (77 atoms): 64 s on 8 vCPUs (AMD EPYC).", "r²SCAN+rVV10 relaxation, with the learned potential PET-MAD choosing the steps, 9 runs (72 to 77 atoms): 24 to 72 s each on 16 vCPUs (AMD EPYC, AMD EPYC 9755, Intel Xeon).", "r²SCAN+rVV10 single point, with a search for lower electronic states, 12 runs (72 to 77 atoms): 41 to 118 s each on 16 vCPUs (AMD EPYC, Intel Xeon).", "search for the step's paths with the learned potential PET-MAD and D3(BJ) (77 atoms): 1,044 s on 16 vCPUs (Intel Xeon).", "starts for a second search with the learned potential PET-MAD and D3(BJ) (77 atoms): 203 s on 8 vCPUs (AMD EPYC).", "searches for saddles and their ends with a learned potential, and not DFT (77 atoms): 11 s on one shared H100.", "single points on a second search's paths with the learned potential PET-MAD and D3(BJ) (77 atoms): 43 s on 4 vCPUs (Intel Xeon).", "r²SCAN+rVV10 search for saddles and their ends in the DFT code, with the learned potential PET-MAD choosing the steps (77 atoms): 1,264 s on 16 vCPUs (Intel Xeon 6975P-C).", "search for the lowest product with the learned potential PET-MAD and D3(BJ) (77 atoms): 96 s on 16 vCPUs (Intel Xeon).", "first guesses at the step's saddles with the learned potential PET-MAD and D3(BJ) (77 atoms): 360 s on 16 vCPUs (AMD EPYC).", "relaxations with a learned potential, and not DFT (72 atoms): 9 s on one shared H100.", "checks of the proposed structures with the learned potential PET-MAD and D3(BJ) (77 atoms): 31 s on 8 vCPUs (Intel Xeon).", "r²SCAN+rVV10 relaxation of a molecule in the DFT code, with the learned potential PET-MAD choosing the steps (5 atoms): 26 s on 8 vCPUs (AMD EPYC 9755).", "r²SCAN+rVV10 single point of a molecule in the DFT code, with a search for lower electronic states (5 atoms): 29 s on 8 vCPUs (Intel Xeon).", "rev-vdW-DF2 single point of a molecule in the DFT code, with a search for lower electronic states (5 atoms): 20 s on 8 vCPUs (Intel Xeon).", "RPBE single point of a molecule in the DFT code, with a search for lower electronic states (5 atoms): 12 s on 8 vCPUs (Intel Xeon).", "HSE06-D3(BJ) single point of a molecule in the DFT code, with a search for lower electronic states (5 atoms): 23 s on 8 vCPUs (Intel Xeon).", "ωB97M-V single point of a molecule in the DFT code, with a search for lower electronic states (5 atoms): 126 s on 8 vCPUs (Intel Xeon).", "rev-vdW-DF2 single point, with a search for lower electronic states (77 atoms): 54 s on 16 vCPUs (Intel Xeon).", "RPBE single point, with a search for lower electronic states (77 atoms): 28 s on 16 vCPUs (AMD EPYC).", "HSE06-D3(BJ) single point, with a search for lower electronic states (77 atoms): 309 s on 16 vCPUs (Intel Xeon).", "ωB97M-V single point, with a search for lower electronic states (77 atoms): 1,419 s on 16 vCPUs (Intel Xeon).", "rev-vdW-DF2 single points on 3 structures in the DFT code, with a search for lower electronic states (77 atoms): 109 s on 16 vCPUs (AMD EPYC).", "RPBE single points on 3 structures in the DFT code, with a search for lower electronic states (77 atoms): 153 s on 16 vCPUs (AMD EPYC).", "HSE06-D3(BJ) single points on 3 structures in the DFT code, with a search for lower electronic states (77 atoms): 1,388 s on 16 vCPUs (Intel Xeon).", "ωB97M-V single points on 3 structures in the DFT code, with a search for lower electronic states (77 atoms): 3,907 s on 16 vCPUs (AMD EPYC).", "r²SCAN+rVV10 force constants by finite differences in the DFT code, 4 runs (72 to 77 atoms): 205 to 959 s each on 16 vCPUs (AMD EPYC, Intel Xeon).", "r²SCAN+rVV10 force constants by finite differences in the DFT code (5 atoms): 143 s on 8 vCPUs (Intel Xeon).", "single points of a molecule or a capped cluster in HSE06-D3(BJ), ωB97M-V, r²SCAN+rVV10, in a triple-zeta basis, in the DFT code, 5 runs (5 to 19 atoms): 5 to 17 s each on 8 vCPUs (Intel Xeon).", "CCSD(T) of a molecule or a capped cluster in a triple-zeta basis, with MP2 in a quadruple-zeta one, in the DFT code, 3 runs (19 atoms): 119 to 139 s each on 16 vCPUs (Intel Xeon).", "CCSD(T) of a molecule or a capped cluster in a triple-zeta basis, with MP2 in a quadruple-zeta one, in the DFT code, 2 runs (5 to 14 atoms): 11 to 58 s each on 8 vCPUs (Intel Xeon)."]}